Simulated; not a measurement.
{"formula": "InAsO4", "space_group": "I4_1/amd", "property": "elastic stiffness", "method": {"name": "r²SCAN, from the stresses under strains of about 1% with the atoms relaxed, at 0 K", "program": "dft", "known_error": "In our tests of r²SCAN on semiconductors and insulators without moments, the bulk modulus was typically 6% from the measured one (167 crystals), and the shear modulus 4%, mostly too high (57)."}, "notes": ["The constants are the independent ones, in Voigt's notation, with x along a and y in the plane of a and b.", "The first three moduli are a polycrystal's, as Hill's means of Reuss's and Voigt's bounds, and they give the sound speeds and the Debye temperature. The hydrostatic bulk modulus is a single crystal's, in the limit of zero pressure. The minimum conductivity is Cahill's estimate of what vibrations alone would carry in the same solid fully disordered, at high temperature, and isn't the crystal's.", "An elastically stable crystal can still have unstable vibrations.", "The remaining notes are on the crystal's structure and ground state.", "The gap in r²SCAN is typically 20 to 30% too narrow, by our tests."], "structure": {"origin_choice": 2, "cell": {"a": 6.836, "c": 6.202}, "sites": [["In", "4a", 0, 0.75, 0.125], ["As", "4b", 0, 0.25, 0.375], ["O", "16h", 0, 0.0659, 0.1934]], "relaxed_in": "r²SCAN", "starting_structure": "a calculated one from the Alexandria database"}, "values": {"bulk_modulus_GPa": 152, "shear_modulus_GPa": 60.8, "young_modulus_GPa": 161, "poisson_ratio": 0.32, "elastically_stable": true, "elastic_constants_GPa": {"C11": 235, "C12": 58.1, "C13": 122, "C33": 367, "C44": 65.9, "C66": 26.2}, "density_g_per_cm3": 5.82, "hydrostatic_bulk_modulus_GPa": 144, "bulk_modulus_bounds_GPa": [144, 160], "shear_modulus_bounds_GPa": [54.3, 67.3], "universal_anisotropy_index": 1.3, "bulk_over_shear_modulus": 2.5, "young_moduli_along_x_y_z_GPa": [193, 193, 266], "linear_compressibilities_along_x_y_z_per_TPa": [3.14, 3.14, 0.64], "longitudinal_sound_speed_km_per_s": 6.33, "transverse_sound_speed_km_per_s": 3.23, "mean_sound_speed_km_per_s": 3.62, "debye_temperature_K": 470, "minimum_lattice_thermal_conductivity_W_per_m_K": 1.4}, "ground_state": {"method": "r²SCAN", "program": "dft", "energy_above_hull_meV_per_atom": 36, "magnetic_order": "none"}, "notes_on_the_results": {"notes": ["The remaining notes are on the crystal's structure and ground state.", "The crystal lies 36 meV per atom above another structure of this formula, one from our own calculations in space group Pbcn."]}, "run_times": {"this_property": ["r²SCAN relaxation in a fixed cell for the elastic constants, 2 runs (12 atoms, 5×5×5 k-mesh, 6 steps): 7 to 16 s each on 16 vCPUs (Intel Xeon).", "r²SCAN relaxation in a fixed cell for the elastic constants, 2 runs (12 atoms, 5×5×5 k-mesh, 4 steps): 9 to 10 s each on 4 vCPUs (AMD EPYC).", "Together these used 7.4 vCPU-minutes."]}}